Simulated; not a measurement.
{"formula": "La2Ni3CuSb4", "space_group": "P-4m2", "property": "Bader charges", "method": {"name": "r²SCAN, with Bader's analysis of the density", "program": "our DFT code", "known_error": "In our tests on over 100 crystals, our DFT code's and VASP's mean charges of an element differed by 0.01 e in the median, and by about 0.3 e at most, in perchlorates, where our DFT code's match a calculation with all the electrons."}, "notes": ["Sites are numbered by element in the order of the structure's list, and are given only where an element's atoms differ by 0.05 e or more.", "A Bader charge is not an oxidation state: in a salt it's usually smaller, and in an alloy it also counts how the atoms share the space.", "Our own script averages the atoms' charges, and gives any maximum of the density on a bond between two like atoms of a non-metal or metalloid to those atoms.", "Electrons between the atoms, as in an electride, count as an atom's unless the density has a maximum there.", "The values leave out spin–orbit coupling."], "values": {"mean_charges_e": {"La": 1.54, "Ni": -0.41, "Cu": -0.16, "Sb": -0.42}, "charges_of_unlike_sites_e": {"Ni1": -0.36, "Ni2": -0.44, "Sb1": -0.24, "Sb2": -0.23, "Sb3": -0.6}, "mean_basin_volumes_Å3": {"La": 22.4, "Ni": 15.4, "Cu": 15.1, "Sb": 24.8}}, "structure": {"cell": {"a": 4.523, "c": 10.036}, "sites": [["La", "2g", 0, 0.5, 0.2413], ["Ni", "1a", 0, 0, 0], ["Ni", "2g", 0, 0.5, 0.6178], ["Cu", "1b", 0.5, 0.5, 0], ["Sb", "1c", 0.5, 0.5, 0.5], ["Sb", "1d", 0, 0, 0.5], ["Sb", "2g", 0, 0.5, 0.87]], "relaxed_in": "r²SCAN", "starting_structure": "a calculated one from the Alexandria database"}, "ground_state": {"method": "r²SCAN", "program": "our DFT code", "energy_above_hull_meV_per_atom": 8, "magnetic_order": "none"}, "run_times": {"this_property": ["Our DFT code, r²SCAN single point with Bader charges (10 atoms, 432 k-points): 46 s on 4 vCPUs (AMD EPYC)."]}}